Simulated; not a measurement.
{"formula": "LaAg12", "space_group": "I4/mmm", "property": "Bader charges", "method": {"name": "r²SCAN, with Bader's analysis of the density", "program": "our DFT code", "known_error": "In our tests on over 100 crystals, our DFT code's and VASP's mean charges of an element differed by 0.01 e in the median, and by about 0.3 e at most, in perchlorates, where our DFT code's match a calculation with all the electrons."}, "notes": ["Sites are numbered by element in the order of the structure's list, and are given only where an element's atoms differ by 0.05 e or more.", "A Bader charge is not an oxidation state: in a salt it's usually smaller, and in an alloy it also counts how the atoms share the space.", "Our own script averages the atoms' charges, and gives any maximum of the density on a bond between two like atoms of a non-metal or metalloid to those atoms.", "Electrons between the atoms, as in an electride, count as an atom's unless the density has a maximum there."], "values": {"mean_charges_e": {"La": 1.64, "Ag": -0.14}, "charges_of_unlike_sites_e": {"Ag1": -0.13, "Ag2": -0.1, "Ag3": -0.19}, "mean_basin_volumes_Å3": {"La": 23.4, "Ag": 18.9}}, "structure": {"cell": {"a": 9.541, "c": 5.489}, "sites": [["La", "2a", 0, 0, 0], ["Ag", "8f", 0.25, 0.25, 0.25], ["Ag", "8i", 0.353, 0, 0], ["Ag", "8j", 0.2817, 0.5, 0]], "relaxed_in": "r²SCAN", "starting_structure": "a calculated one from the Alexandria database"}, "ground_state": {"method": "r²SCAN", "program": "our DFT code", "energy_above_hull_meV_per_atom": 24, "magnetic_order": "none"}, "run_times": {"this_property": ["Our DFT code, r²SCAN single point with Bader charges (13 atoms, 360 k-points): 51 s on 4 vCPUs (Intel Xeon)."]}}